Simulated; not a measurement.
{"formula": "Hf2O", "space_group": "Pnnm", "property": "relaxed structure and formation energy", "method": {"name": "r²SCAN", "program": "dft", "known_error": "On oxides and halides in our tests, it missed measured formation enthalpies by 0.07 eV per atom and volumes by 1% on average. Its competing phases and elements may have used one too. Put on one zero, their energies agreed within 0.13 meV per atom in nine of ten, but about one magnetic run in fifty ended in another state."}, "notes": ["A learned potential took the relaxation's first steps, and DFT finished it. No distortion of lower symmetry was looked for, except any that an order of spins or orbitals brings, so the crystal may be unstable against one.", "The values with spin–orbit coupling rest on a further run, with no atom moved. All the others leave it out.", "The hull is built from a list of measured and predicted phases of these elements, in the same method. Most of those were relaxed by a learned potential and then loosely by DFT, which in a few left the potential's cell as it was.", "In our tests the cohesive energies of 22 transition metals missed by 0.4 eV per atom on average, and a compound carries its elements' errors in proportion.", "The states at the Fermi level are averaged over about 0.1 eV.", "The formation energy is relative to hcp Hf and O₂ molecules."], "values": {"formation_energy_eV_per_atom": -1.882, "energy_above_hull_meV_per_atom": 51, "cohesive_energy_eV_per_atom": 7.07, "band_gap_eV": 0.0, "states_at_fermi_level_per_eV_per_atom": 0.25, "unenhanced_sommerfeld_coefficient_mJ_per_K2_per_mol_of_atoms": 0.58, "density_g_per_cm3": 13.55, "volume_Å3_per_atom": 15.24, "magnetic_order": "none", "formation_energy_with_spin_orbit_eV_per_atom": -1.88, "band_gap_with_spin_orbit_eV": 0.0, "states_at_fermi_level_with_spin_orbit_per_eV_per_atom": 0.24, "dimensions_of_bonding": 3, "is_polar": false, "nearest_neighbours_Å": {"Hf–O": 2.26}, "neighbours": {"Hf": "3 O (2 at 2.26 and 1 at 2.28 Å) and 12 Hf at 3.01 to 3.26 Å", "O": "6 Hf (4 at 2.26 and 2 at 2.28 Å) [OHf₆ octahedron]"}, "lowest_mixture_of_other_formulas": [{"formula": "Hf6O", "space_group": "P-31c", "share_of_atoms": 0.636, "formation_energy_eV_per_atom": -0.865, "structure_is_by_analogy": true}, {"formula": "HfO2", "space_group": "P2_1/c", "share_of_atoms": 0.364, "formation_energy_eV_per_atom": -3.802, "structure_is_from": "the Materials Project"}], "energy_above_that_mixture_meV_per_atom": 51}, "structure": {"cell": {"a": 5.073, "b": 5.708, "c": 3.159}, "sites": [["Hf", "4g", 0.2363, 0.3406, 0], ["O", "2a", 0, 0, 0]], "relaxed_in": "r²SCAN", "before_relaxation": {"source": "a calculated one from the Alexandria database", "space_group": "Pnnm", "cell": {"a": 5.095, "b": 5.721, "c": 3.174}, "sites": [["Hf", "4g", 0.2373, 0.3408, 0], ["O", "2a", 0, 0, 0]]}}, "notes_on_the_results": {"notes": ["Another structure of this formula, one built by analogy in space group P312, lies 17 meV per atom above the crystal.", "No lower state came from starting with parallel spins.", "Its electrons could fill whole bands, but these overlap the next by at least 1.17 eV."]}, "run_times": {"relaxation_and_ground_state": ["The learned potential PET-MAD, first guess at the structure, which DFT may not use (6 atoms): 13 s on 4 vCPUs (AMD EPYC).", "r²SCAN single point, 5 runs (6 atoms): from 7 s (320 k-points, light settings) to 15 s (924 k-points) on 4 vCPUs (AMD EPYC), summing to 55 s.", "r²SCAN relaxation (6 atoms, 432 k-points, 6 steps): 14 s on 4 vCPUs (AMD EPYC).", "r²SCAN relaxation (6 atoms, 924 k-points, 4 steps): 10 s on 16 vCPUs (AMD EPYC).", "r²SCAN single point with band energies (6 atoms, 450 k-points, bands at 390 k-points): 7 s on 16 vCPUs (AMD EPYC).", "r²SCAN single point with density of states (6 atoms, 250 k-points, 2,000-point k-mesh for the density of states): 12 s on 4 vCPUs (AMD EPYC).", "r²SCAN+SOC single point with density of states (6 atoms, 250 k-points, 2,000-point k-mesh for the density of states): 23 s on 16 vCPUs (AMD EPYC).", "Together these used 17 vCPU-minutes."]}}